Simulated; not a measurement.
{"material": "amorphous Zr₈₂Y₁₈ oxide", "family": "amorphous high-κ oxides", "design": {"base": "Zr", "second": "Y", "second_percent": 18, "third": null, "third_percent": 0, "fourth": null, "fourth_percent": 0, "nitrogen": 0}, "nominal_atomic_percent": {"O": 65.64, "Y": 6.19, "Zr": 28.18}, "method": "One cell of this glass, which learned potentials quenched from the melt and DFT then relaxed. One cell's values scatter about the glass's. Springs kept the hot anions from pairing. So fast a quench leaves more disorder than a real glass has, and the composition may really crystallise or unmix. VASP then calculated the cells in r²SCAN+rVV10 at one k-point, without spin. A cell counts as relaxed if no force is over 0.15 eV/Å. A learned potential proposes how the ions follow a strain or a field, and directions in which it slides are pinned. That can leave one cell's modulus a fifth too high. The moduli are Voigt's averages, an upper bound. Neighbours are counted within 1.32 times the cation's usual distance to its three nearest anions, and their means are over the cations. The mean bond length averages each kind of bond's median. The formation energy is from the elements' crystals and molecules, whose runs had their own cutoff and k-meshes, with no correction. The electrons' responses are plain r²SCAN's. The spectrum is of independent electrons on a finer mesh, with the empty bands raised by HSE06's shift. Tauc's line is fitted where α is 30,000 to 200,000 per cm, and no gap is given where it ends well below the cells' lowest transitions. The index is at 633 nm, from ε∞ in a finite field, with that spectrum's dispersion.", "check_against_measurements": {"summary": "Against measurements on dense films and bulk glasses of oxides and oxynitrides, this method's mean error, and its root-mean-square error in a change, were: density 1% low and 5% (45 cases); Young's modulus 18% low and 21% (29 cases); index 1% high and 3% (34 cases); dielectric constant κ 3% low and 37% (76 cases); Tauc gap 13% low and 23% (31 cases, and 1 with no value). Over amorphous materials of all sorts, they were 1% high and 2% for 50 bond lengths, and 1% high and 13% for 53 coordination numbers. No formation energy or thermal conductivity was compared.", "properties": {"density": {"bar": "met", "least_change_taken_as_resolved": "12%"}, "Young's modulus": {"bar": "missed, with an error in a change of 21% (23% among films), against a bar of 11% and 64% for predicting no change", "least_change_taken_as_resolved": "26%"}, "refractive index": {"bar": "missed, with an error in a change of 4.1% among films, against a bar of 3.5% and 19% for predicting no change", "least_change_taken_as_resolved": "7%"}, "dielectric constant κ": {"bar": "missed, with an error in a change of 37% (45% among films), against a bar of 15% and 90% for predicting no change", "least_change_taken_as_resolved": "57%"}, "Tauc gap": {"bar": "missed, with an error in a change of 23%, against a bar of 9% and 39% for predicting no change", "least_change_taken_as_resolved": "26%"}, "mean bond length": {"bar": "missed, with an error in a change of 2.7% among films, against a bar of 2% and 22% for predicting no change", "least_change_taken_as_resolved": "4%"}, "mean coordination number": {"bar": "missed, with an error in a change of 13% (15% among films), against a bar of 10% and 69% for predicting no change", "least_change_taken_as_resolved": "17%"}}}, "known_limit": "In the comparison with measurements, five of nine films with much La or Zr had a calculated κ of 1.6 to 1.8 times the measured one, though two of LaLuO₃ had a third too little. So a rise in κ that comes from adding either may not be real.", "atoms_in_the_cell": {"O": 65, "Y": 6, "Zr": 28}, "density_g_per_cm3": 5.479, "youngs_modulus_gpa": 139.638, "mean_coordination": 6.588, "mean_bond_length_angstrom": 2.169, "formation_energy_ev_per_atom": -3.699, "static_dielectric_constant": 23.919, "refractive_index": 2.169, "tauc_gap_ev": 5.107, "bulk_modulus_gpa": 119.937, "shear_modulus_gpa": 53.462, "electronic_dielectric_constant": 4.544, "hse06_gap_between_levels_at_gamma_ev": 5.27, "failures": [], "structure_from_the_learned_potential": {"cubic_cell_side_angstrom": 10.819, "positions_angstrom": {"O": [[7.118, 6.255, 3.326], [7.501, 0.238, 0.703], [3.454, 7.905, 5.764], [5.136, 8.424, 0.573], [0.899, 0.324, 6.575], [6.667, 2.266, 10.227], [10.446, 2.359, 7.366], [8.679, 7.089, 5.299], [9.742, 8.231, 9.004], [2.697, 1.991, 8.448], [8.169, 1.369, 6.448], [4.564, 5.138, 10.421], [0.491, 4.312, 6.112], [2.832, 10.364, 4.381], [4.837, 5.621, 5.096], [8.363, 4.359, 6.096], [9.974, 0.953, 0.892], [7.386, 6.101, 0.831], [8.484, 3.718, 0.648], [2.395, 8.201, 2.714], [10.645, 3.12, 9.857], [3.217, 1.937, 5.428], [0.603, 3.142, 1.614], [9.117, 9.476, 6.478], [4.619, 6.241, 2.294], [10.343, 7.4, 3.211], [1.971, 8.097, 0.097], [6.102, 9.141, 5.802], [7.707, 8.599, 0.433], [6.994, 8.532, 8.547], [4.988, 8.631, 3.344], [8.229, 3.3, 8.667], [6.417, 0.677, 3.922], [0.469, 8.347, 5.325], [5.884, 3.728, 1.511], [10.792, 0.103, 9.228], [4.008, 6.49, 8.018], [6.67, 6.675, 6.931], [8.46, 5.908, 8.955], [3.013, 4.101, 6.792], [1.69, 8.447, 7.932], [10.366, 8.718, 0.691], [8.264, 0.621, 8.9], [3.81, 10.229, 6.813], [0.83, 2.059, 4.366], [5.807, 2.422, 6.105], [1.861, 5.266, 9.159], [4.498, 8.958, 9.023], [1.641, 0.661, 1.913], [9.506, 4.808, 3.523], [3.676, 3.331, 3.274], [6.554, 3.864, 4.138], [10.301, 6.285, 7.054], [7.924, 8.888, 2.98], [4.778, 0.21, 10.772], [4.294, 0.554, 2.593], [2.774, 3.293, 0.032], [5.734, 0.347, 8.429], [10.468, 6.061, 0.475], [5.42, 3.609, 8.389], [2.34, 10.464, 10.113], [2.114, 5.628, 1.425], [1.806, 6.043, 4.552], [8.498, 2.385, 3.026], [9.889, 10.593, 3.346]], "Y": [[1.225, 1.464, 10.649], [2.024, 6.251, 6.986], [3.718, 7.126, 10.069], [3.338, 9.814, 1.325], [5.904, 1.488, 1.43], [6.75, 4.498, 10.064]], "Zr": [[0.732, 9.087, 9.564], [6.742, 1.994, 7.983], [7.821, 4.483, 2.386], [8.973, 9.964, 1.547], [10.451, 1.861, 2.745], [9.662, 4.314, 7.587], [1.445, 2.487, 6.401], [6.321, 9.749, 10.037], [8.545, 7.615, 7.396], [3.75, 0.157, 8.679], [8.919, 7.081, 10.526], [4.974, 10.191, 4.628], [7.423, 2.116, 4.777], [0.895, 7.319, 1.749], [3.981, 4.509, 1.533], [1.939, 9.523, 6.021], [8.752, 2.016, 10.363], [3.522, 3.93, 8.885], [5.146, 8.106, 7.246], [0.892, 4.501, 0.096], [4.413, 3.616, 5.259], [6.434, 7.687, 2.052], [2.68, 1.434, 3.479], [3.521, 6.994, 3.929], [9.737, 0.415, 7.469], [10.519, 5.909, 4.813], [9.491, 8.894, 4.496], [7.001, 5.673, 5.231]]}}, "structure_relaxed_by_dft": {"cubic_cell_side_angstrom": 10.775, "positions_angstrom": {"O": [[7.177, 6.195, 3.328], [7.522, 0.285, 0.642], [3.361, 7.831, 5.756], [5.128, 8.344, 0.532], [0.945, 0.325, 6.639], [6.649, 2.312, 10.17], [10.429, 2.358, 7.372], [8.623, 7.048, 5.325], [9.714, 8.224, 9.018], [2.732, 2.008, 8.348], [8.199, 1.4, 6.4], [4.593, 5.151, 10.346], [0.528, 4.299, 6.121], [2.747, 10.34, 4.31], [4.807, 5.628, 5.099], [8.501, 4.475, 5.996], [9.95, 1.127, 1.034], [7.338, 6.092, 0.819], [8.508, 3.744, 0.632], [2.343, 8.171, 2.749], [10.619, 3.139, 9.837], [3.186, 1.928, 5.327], [0.838, 3.131, 1.646], [9.066, 9.428, 6.486], [4.63, 6.2, 2.31], [10.204, 7.209, 3.234], [1.941, 8.091, 0.136], [6.025, 8.892, 5.678], [7.683, 8.611, 0.462], [6.964, 8.503, 8.496], [4.896, 8.626, 3.263], [8.206, 3.308, 8.585], [6.445, 0.478, 3.956], [0.448, 8.371, 5.252], [5.876, 3.738, 1.509], [10.688, 0.153, 9.301], [3.971, 6.373, 7.985], [6.666, 6.535, 7.03], [8.507, 5.89, 8.961], [3.012, 4.086, 6.716], [1.668, 8.432, 7.911], [10.318, 8.713, 0.791], [8.219, 0.641, 8.835], [3.843, 10.201, 6.694], [0.739, 2.066, 4.342], [5.735, 2.25, 6.052], [1.83, 5.265, 9.103], [4.464, 8.904, 8.939], [1.766, 0.509, 1.797], [9.63, 4.345, 3.42], [3.637, 3.367, 3.224], [6.48, 3.833, 4.227], [10.325, 6.293, 7.029], [7.896, 8.83, 2.962], [4.787, 0.197, 0.001], [4.311, 0.628, 2.668], [2.821, 3.31, 10.74], [5.713, 0.343, 8.408], [10.437, 6.03, 0.517], [5.449, 3.638, 8.261], [2.358, 10.43, 10.017], [2.165, 5.661, 1.376], [1.709, 5.997, 4.478], [8.108, 2.315, 2.833], [9.717, 10.639, 3.456]], "Y": [[1.256, 1.461, 10.651], [1.951, 6.232, 6.923], [3.655, 7.11, 10.023], [3.378, 9.764, 1.4], [5.927, 1.498, 1.438], [6.77, 4.534, 9.948]], "Zr": [[0.749, 9.086, 9.557], [6.723, 1.975, 7.935], [7.67, 4.427, 2.334], [8.966, 10.035, 1.617], [10.232, 2.317, 2.798], [9.696, 4.314, 7.61], [1.479, 2.453, 6.399], [6.29, 9.701, 10.007], [8.534, 7.565, 7.411], [3.733, 0.144, 8.584], [8.902, 7.098, 10.554], [4.885, 10.146, 4.639], [7.332, 1.998, 4.741], [0.859, 7.29, 1.804], [3.943, 4.497, 1.48], [1.92, 9.48, 5.958], [8.733, 2.005, 10.324], [3.562, 3.988, 8.778], [5.137, 7.972, 7.212], [0.924, 4.512, 0.061], [4.408, 3.579, 5.193], [6.402, 7.656, 2.056], [2.571, 1.465, 3.37], [3.47, 6.932, 3.909], [9.715, 0.416, 7.452], [10.371, 5.739, 4.79], [9.405, 8.862, 4.499], [6.947, 5.66, 5.252]]}}, "run_times": ["melt and quench on the learned potential PET-MAD-S 1.6 (with VASP's single points, to correct its pressure), 6 runs (99 atoms): 3,879 to 8,011 s each on 4 vCPUs (AMD EPYC, Intel Xeon).", "r²SCAN+rVV10 relaxation in VASP, 6 runs (99 atoms): 312 to 1,012 s each on 16 vCPUs (AMD EPYC, Intel Xeon).", "r²SCAN response to a field in VASP, 4 runs (99 atoms): 750 to 2,543 s each on 16 vCPUs (AMD EPYC).", "r²SCAN+rVV10 force constants in VASP, 4 runs (99 atoms): 632 to 868 s each on 16 vCPUs (AMD EPYC).", "r²SCAN+rVV10 elastic constants in VASP, 6 runs (99 atoms): 657 to 1,642 s each on 16 vCPUs (AMD EPYC, Intel Xeon).", "HSE06 levels in VASP, 4 runs (99 atoms): 285 to 394 s each on 16 vCPUs (AMD EPYC, Intel Xeon).", "r²SCAN optical spectrum in VASP, 4 runs (99 atoms): 704 to 2,344 s each on 16 vCPUs (AMD EPYC, Intel Xeon)."]}